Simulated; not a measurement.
{"formula": "CaZn11", "space_group": "I4_1/amd", "property": "relaxed structure and formation energy", "method": {"name": "r²SCAN", "program": "dft", "known_error": "On alloys and other crystals with few anions or none in our tests, it missed measured formation enthalpies by 0.05 eV per atom and volumes by 1.5% on average. Its competing phases and elements may have used one too. Put on one zero, their energies agreed within 0.13 meV per atom in nine of ten, but about one magnetic run in fifty ended in another state."}, "notes": ["A learned potential took the relaxation's first steps, and DFT finished it. No distortion of lower symmetry was looked for, except any that an order of spins or orbitals brings, so the crystal may be unstable against one.", "The hull is built from a list of measured and predicted phases of these elements, in the same method. Most of those were relaxed by a learned potential and then loosely by DFT, which in a few left the potential's cell as it was.", "The states at the Fermi level are averaged over about 0.1 eV.", "A label such as Zn1 counts that element's sites, in the structure's order.", "The formation energy is relative to fcc Ca and hcp Zn.", "Our list of phases has no other structure of this formula, so none was compared."], "structure": {"origin_choice": 2, "cell": {"a": 10.511, "c": 6.728}, "sites": [["Ca", "4a", 0, 0.75, 0.125], ["Zn", "4b", 0, 0.25, 0.375], ["Zn", "8d", 0, 0, 0.5], ["Zn", "32i", 0.1217, 0.0441, 0.1792]], "relaxed_in": "r²SCAN", "before_relaxation": {"source": "a calculated one from the Materials Project", "space_group": "I4_1/amd", "origin_choice": 2, "cell": {"a": 10.515, "c": 6.737}, "sites": [["Ca", "4a", 0, 0.75, 0.125], ["Zn", "4b", 0, 0.25, 0.375], ["Zn", "8d", 0, 0, 0.5], ["Zn", "32i", 0.1218, 0.0439, 0.179]]}}, "values": {"formation_energy_eV_per_atom": -0.2, "energy_above_hull_meV_per_atom": 3, "cohesive_energy_eV_per_atom": 1.72, "band_gap_eV": 0.0, "states_at_fermi_level_per_eV_per_atom": 0.17, "unenhanced_sommerfeld_coefficient_mJ_per_K2_per_mol_of_atoms": 0.4, "density_g_per_cm3": 6.78, "volume_Å3_per_atom": 15.49, "magnetic_order": "none", "dimensions_of_bonding": 3, "is_polar": false, "nearest_neighbours_Å": {"Zn–Zn": 2.55, "Ca–Zn": 3.24}, "neighbours": {"Ca": "22 Zn at 3.24 to 3.64 Å", "Zn1": "12 Zn (4 at 2.76 and 8 at 2.84 Å) and 2 Ca at 3.36 Å", "Zn2": "10 Zn (4 at 2.55, 4 at 2.59 and 2 at 2.76 Å) and 2 Ca at 3.64 Å", "Zn3": "10 Zn at 2.55 to 2.92 Å and 2 Ca at 3.24 and 3.37 Å"}, "lowest_mixture_of_other_formulas": [{"formula": "Ca4Zn51", "space_group": "R-3", "share_of_atoms": 0.887, "formation_energy_eV_per_atom": -0.196, "structure_is_from": "the Materials Project"}, {"formula": "CaZn5", "space_group": "P6/mmm", "share_of_atoms": 0.113, "formation_energy_eV_per_atom": -0.263, "structure_is_from": "the Materials Project"}], "energy_above_that_mixture_meV_per_atom": 3}, "measured": ["The measured melting point is 997 K, by differential thermal analysis (Messing et al., TID-17136, 1962)."], "notes_on_the_results": {"notes": ["The relaxed crystal is itself among the listed phases, one from the Materials Project, and the Materials Project or the COD lists a sample in its space group.", "No lower state came from starting with parallel spins."]}, "run_times": {"relaxation_and_ground_state": ["The learned potential PET-MAD, first guess at the structure, which DFT may not use (24 atoms): 24 s on 4 vCPUs (AMD EPYC).", "r²SCAN single point, 2 runs (24 atoms): 13 s (96 k-points, light settings) and 21 s (32 k-points, spin-polarised) on 4 vCPUs (AMD EPYC).", "r²SCAN single point, 3 runs (24 atoms): from 12 s to 28 s (both of those: 96 k-points, spin-polarised, light settings) on 16 vCPUs, summing to 54 s.", "r²SCAN relaxation (24 atoms, 108 k-points, 4 steps): 22 s on 16 vCPUs (Intel Xeon).", "r²SCAN single point with band energies (24 atoms, 160 k-points, bands at 81 k-points): 19 s on 16 vCPUs (AMD EPYC).", "Together these used 29 vCPU-minutes."]}}